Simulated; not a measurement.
{"formula": "NaNiO2", "space_group": "C2/m", "property": "relaxed structure and ground state", "method": {"name": "vdW-DF-cx", "program": "VASP 6.6.1", "in_general": "The crystal is relaxed with density functional theory in VASP, a plane-wave PAW code, using vdW-DF-cx, a nonlocal van der Waals functional, with spin. DFT starts from a learned potential's guess (PET-MAD or PET-OMat) where that lies near the starting structure, and from the starting structure too where the guess goes far. A few collinear magnetic orders are tried wherever a moment survives, and the relaxation keeps the starting symmetry unless such an order lowers it. All this is at 0 K, for perfectly ordered crystals, without zero-point energy, spin–orbit coupling or a Hubbard U. VASP gives the energies, forces and stresses, and our own optimiser moves the atoms and the cell, with the stress corrected for the finite cutoff.", "caveats": ["This functional's exchange is a GGA's, which makes a magnetic insulator's gap far too narrow, or closes it. In our test rev-vdW-DF2 gave NiCl₂ 1.0 eV, where HSE06 gave 4.2.", "The ground state's runs didn't search the filling of the open d or f shell, so a state of lower energy, perhaps with a gap, may have been missed."]}, "notes": ["This functional's exchange is a GGA's, which makes a magnetic insulator's gap far too narrow, or closes it. In our test rev-vdW-DF2 gave NiCl₂ 1.0 eV, where HSE06 gave 4.2."], "caution": "Some of these results are doubtful; see the notes after them.", "values": {"volume_Å3_per_atom": 9.92, "density_g_per_cm3": 4.76, "formation_energy_eV_per_atom": -1.208, "band_gap_eV": 0.0, "magnetic_order": "ferromagnetic", "net_spin_moment_μB_per_formula_unit": 1.0, "largest_atomic_spin_moment_μB": 0.69}, "structure": {"cell": {"a": 5.389, "b": 2.837, "c": 5.552, "beta": 110.86}, "sites": [["Na", "2a", 0, 0, 0], ["Ni", "2d", 0, 0.5, 0.5], ["O", "4i", 0.2125, 0, 0.6942]], "relaxed_in": "vdW-DF-cx", "starting_structure": "a measured one from the Crystallography Open Database", "before_relaxation": {"space_group": "C2/m", "cell": {"a": 5.33, "b": 2.86, "c": 5.59, "beta": 110.5}, "sites": [["Na", "2a", 0, 0, 0], ["Ni", "2d", 0, 0.5, 0.5], ["O", "4i", 0.222, 0, 0.705]]}}, "measured": ["Measured at an unlisted temperature: a = 5.330 Å, b = 2.860 Å, c = 5.590 Å and β = 110.50° (Dyer et al., Journal of the American Chemical Society 76, 1499, 1954; COD 4124638). The relaxed volume is 0.6% smaller. In the measured cell, the relaxed fractional coordinates put every atom within 0.07 Å of its measured place."], "notes_on_the_results": {"notes": ["Relaxed NaNiO₂: space group C2/m, 4 atoms in the primitive cell, 9.92 Å³ per atom, 4.76 g/cm³", "Neighbours: Na has 6 O (4 at 2.33 and 2 at 2.36 Å) [NaO₆ octahedron, angles 75 to 105°]. Ni has 6 O (4 at 1.90 and 2 at 2.18 Å) [NiO₆ octahedron, uneven bonds, angles 83 to 97°]. O has 3 Ni (2 at 1.90 and 1 at 2.18 Å, the nearest two 97° apart) and 3 Na (2 at 2.33 and 1 at 2.36 Å). The shortest Na–Na distance is 2.84 Å, Ni–Ni 2.84 Å and Na–Ni 3.10 Å.", "Formation energy: −1.208 eV per atom, from bcc Na (space group Im-3m), ferromagnetic fcc Ni (space group Fm-3m) and O₂ molecules.", "Magnetism: undecided, since the lowest states are too close to rank with confidence. One has opposed spins and no net moment, and the results here are for another, which is ferromagnetic, with a net moment of 1.00 μB per formula unit (μ₀M = 0.294 T). The moments within atomic spheres, whose radii are about 0.4 of each atom's shortest bond and so grow with it, are Ni 0.69, O 0.13 μB.", "No state is clearly lower than this one, of those found from 13 collinear starts. On the structure relaxed from parallel spins, rougher runs with fewer k-points give the states these energies in meV per Ni, by the share of Ni–Ni pairs that are opposed: none at 2.84 Å, half at 3.04 Å and half at 5.43 Å, −0.9; none at 2.84 Å, none at 3.04 Å and all at 5.43 Å, −0.6; none at 2.84 Å, none at 3.04 Å and half at 5.43 Å, −0.4; parallel, 0; all at 2.84 Å, half at 3.04 Å and half at 5.43 Å, +4.9. With each relaxed and with the full k-points, the best other state lies 0.9 meV per Ni lower. That is within these runs' error, and here parallel spins are shown. The list leaves out further states, from +0.5 up.", "Band gap (vdW-DF-cx): none, as the valence and conduction bands overlap, by at least 0.12 eV. The density of states at the Fermi level, averaged over about 0.1 eV, is 0.07 per eV per atom. Its spin polarisation is 99%, in favour of the majority spin. It is a half-metal: the minority spin has a gap of 0.75 eV, with the Fermi level 0.59 eV above the gap's lower edge."]}, "run_times": {"this_calculation": ["VASP, vdW-DF-cx single point, 15 runs (light settings): from 29 s (4 atoms, 120 k-points, spin-polarised) to 1.9 min (8 atoms, 200 k-points, spin-polarised) on 16 vCPUs, summing to 13 min.", "VASP, vdW-DF-cx single point, 7 runs (16 atoms, spin-polarised): from 2.0 min (100 k-points, light settings) to 9.8 min (700 k-points) on 32 vCPUs, summing to 24 min.", "The learned potential PET-OMat, finite-difference Hessian to precondition DFT's relaxation, 4 runs: from 9 s (4 atoms) to 10 s (16 atoms) on 4 vCPUs (AMD EPYC), summing to 38 s.", "VASP, vdW-DF-cx relaxation, 3 runs (4 atoms, spin-polarised, 3 steps): from 2.5 min (240 k-points) to 16 min (2,800 k-points) on 16 vCPUs (AMD EPYC), summing to 22 min.", "VASP, vdW-DF-cx relaxation (16 atoms, 700 k-points, spin-polarised, 3 steps): 27 min on 32 vCPUs (AMD EPYC).", "VASP, vdW-DF-cx single point with band energies (4 atoms, 2,800 k-points, bands at 3,428 k-points, spin-polarised): 16 min on 16 vCPUs (AMD EPYC).", "Together these used 41 vCPU-hours."]}}